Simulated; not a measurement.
{"formula": "Ca3Zn2Sn", "space_group": "Cmmm", "property": "Bader charges", "method": {"name": "r²SCAN, with Bader's analysis of the density", "program": "our DFT code", "known_error": "In our tests on over 100 crystals, our DFT code's and VASP's mean charges of an element differed by 0.01 e in the median, and by about 0.3 e at most, in perchlorates, where our DFT code's match a calculation with all the electrons."}, "notes": ["A Bader charge is not an oxidation state: in a salt it's usually smaller, and in an alloy it also counts how the atoms share the space.", "Our own script averages the atoms' charges, and gives any maximum of the density on a bond between two like atoms of a non-metal or metalloid to those atoms.", "Electrons between the atoms, as in an electride, count as an atom's unless the density has a maximum there.", "The values leave out spin–orbit coupling."], "structure": {"cell": {"a": 5.257, "b": 15.8, "c": 3.721}, "sites": [["Ca", "2a", 0, 0, 0], ["Ca", "4i", 0, 0.3292, 0], ["Zn", "4j", 0, 0.1689, 0.5], ["Sn", "2c", 0.5, 0, 0.5]], "relaxed_in": "r²SCAN", "starting_structure": "a calculated one from the Alexandria database"}, "values": {"mean_charges_e": {"Ca": 1.31, "Zn": -1.17, "Sn": -1.59}, "mean_basin_volumes_Å3": {"Ca": 15.3, "Zn": 33.2, "Sn": 42.1}}, "ground_state": {"method": "r²SCAN", "program": "our DFT code", "energy_above_hull_meV_per_atom": 138, "magnetic_order": "none"}, "run_times": {"this_property": ["Our DFT code, r²SCAN single point with Bader charges (6 atoms, 560 k-points): 17 s on 4 vCPUs (AMD EPYC)."]}}